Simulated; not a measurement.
{"formula": "ZrMoO5", "space_group": "C2/c", "property": "electric field gradients and quadrupole couplings", "method": {"name": "r²SCAN", "program": "dft", "known_error": "In our tests on 74 crystals, 83 quadrupole couplings of various elements lay typically 10% from the measured ones, and within 25% four times in five, though small ones can be far off."}, "notes": ["The gradients are for atoms at rest. Vzz is the tensor's principal value of largest size. A coupling is the size of eQVzz/h, for the isotope's tabulated quadrupole moment Q (Stone, IAEA, INDC(NDS)-0833, 2021). A site's number counts its element's sites in the structure's order.", "The remaining notes are on the crystal's structure and ground state.", "The gap in r²SCAN is typically 20 to 30% too narrow, by our tests."], "values": {"sites": {"Zr": {"Vzz_1e21_V_per_m2": -26.5, "asymmetry": 0.09, "isotope": "91Zr", "quadrupole_coupling_size_MHz": 113, "highest_NQR_line_MHz": 33.8}, "Mo": {"Vzz_1e21_V_per_m2": -3.54, "asymmetry": 0.65, "isotope": "95Mo", "quadrupole_coupling_size_MHz": 1.88, "highest_NQR_line_MHz": 0.528}, "O1": {"Vzz_1e21_V_per_m2": -3.04, "asymmetry": 0.02, "Vzz_axis": "along c (towards a neighbouring Zr)", "isotope": "17O", "quadrupole_coupling_size_MHz": 1.88, "highest_NQR_line_MHz": 0.565}, "O2": {"Vzz_1e21_V_per_m2": 2.6, "asymmetry": 0.21, "Vzz_axis": "at 18° to its shortest bond (to Mo)", "isotope": "17O", "quadrupole_coupling_size_MHz": 1.61, "highest_NQR_line_MHz": 0.478}, "O3": {"Vzz_1e21_V_per_m2": 2.95, "asymmetry": 0.17, "Vzz_axis": "towards a neighbouring Mo", "isotope": "17O", "quadrupole_coupling_size_MHz": 1.83, "highest_NQR_line_MHz": 0.545}}}, "structure": {"cell": {"a": 8.261, "b": 8.178, "c": 7.812, "beta": 119.01}, "sites": [["Zr", "4a", 0, 0, 0], ["Mo", "4e", 0, 0.385, 0.25], ["O", "4e", 0, 0.9515, 0.25], ["O", "8f", -0.0128, 0.2568, 0.062], ["O", "8f", 0.2016, 0.5059, 0.3435]], "relaxed_in": "r²SCAN", "starting_structure": "a calculated one from the Alexandria database"}, "ground_state": {"method": "r²SCAN", "program": "dft", "energy_above_hull_meV_per_atom": 88, "magnetic_order": "none"}, "notes_on_the_results": {"notes": ["By Löwdin's projections, O1's p orbital along the axis of Vzz holds 1.66 electrons, and the two across it 1.65 each on average; O2's p orbital along the axis of Vzz holds 1.54 electrons, and the two across it 1.64 each on average; O3's p orbital along the axis of Vzz holds 1.53 electrons, and the two across it 1.65 each on average. These counts move charge from anions to cations, so they compare only between sites with like neighbours, and to about 0.03 electron. In our tests an imbalance of under 0.2 electron followed the gradient poorly."]}, "run_times": {"this_property": ["r²SCAN single point with electric field gradients (14 atoms, 175 k-points): 17 s on 4 vCPUs (AMD EPYC).", "r²SCAN single point (14 atoms, 175 k-points): 24 s on 4 vCPUs (AMD EPYC).", "Together these used 2.7 vCPU-minutes."]}}